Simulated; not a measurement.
{"formula": "V2Ni8Pt", "space_group": "C2/m", "property": "Bader charges", "method": {"name": "r²SCAN, with Bader's analysis of the density", "program": "our DFT code", "known_error": "In our tests on over 100 crystals, our DFT code's and VASP's mean charges of an element differed by 0.01 e in the median, and by about 0.3 e at most, in perchlorates, where our DFT code's match a calculation with all the electrons."}, "notes": ["Sites are numbered by element in the order of the structure's list, and are given only where an element's atoms differ by 0.05 e or more.", "A Bader charge is not an oxidation state: in a salt it's usually smaller, and in an alloy it also counts how the atoms share the space.", "Our own script averages the atoms' charges, and gives any maximum of the density on a bond between two like atoms of a non-metal or metalloid to those atoms.", "Electrons between the atoms, as in an electride, count as an atom's unless the density has a maximum there.", "The values leave out spin–orbit coupling."], "caution": "The crystal's structure or ground state is in some doubt; see the notes after the results.", "values": {"mean_charges_e": {"V": 1.2, "Ni": -0.17, "Pt": -1.01}, "charges_of_unlike_sites_e": {"Ni1": -0.13, "Ni2": -0.23, "Ni3": -0.3, "Ni4": -0.03}, "mean_basin_volumes_Å3": {"V": 9.0, "Ni": 11.1, "Pt": 17.0}}, "structure": {"cell": {"a": 12.864, "b": 3.551, "c": 5.632, "beta": 105.34}, "sites": [["V", "4i", 0.3566, 0, 0.8065], ["Ni", "4i", 0.0901, 0, 0.4588], ["Ni", "4i", 0.1843, 0, 0.9056], ["Ni", "4i", 0.2698, 0, 0.3657], ["Ni", "4i", 0.4509, 0, 0.275], ["Pt", "2a", 0, 0, 0]], "relaxed_in": "r²SCAN", "starting_structure": "a calculated one from the Alexandria database"}, "ground_state": {"method": "r²SCAN", "program": "our DFT code", "energy_above_hull_meV_per_atom": 43, "magnetic_order": "ferromagnetic", "kind_of_order_is_decided_in_this_method": false}, "notes_on_the_results": {"notes": ["The remaining notes are on the crystal's structure and ground state.", "The magnetic order is undecided, since the lowest states are too close to rank with confidence. DFT often gives a metal weak moments that the real one lacks, so this one's may not be real."]}, "run_times": {"this_property": ["Our DFT code, r²SCAN single point with Bader charges (11 atoms, 800 k-points, spin-polarised): 1.9 min on 16 vCPUs (AMD EPYC)."]}}